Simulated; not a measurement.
{"formula": "Mo2Se3S", "space_group": "P3m1", "property": "vacancy", "of": {"defect": "S vacancy", "charge": 0}, "method": {"name": "r²SCAN+rVV10 supercell, relaxed in a fixed cell", "program": "dft", "known_error": "In 25 pure metals the vacancy's energy was 0.3 eV from the measured one on average and up to 1.1 eV off, and five vacancies other than O's in compounds with a gap were 0.2 to 1.1 eV too low; no alloy or metallic compound was checked, and of magnetic compounds only two oxides, whose O vacancies were 0.3 and 0.9 eV too high."}, "notes": ["It is in a supercell of 72 atoms that repeats every 11.3 Å.", "In the compound the chemical potential of S is at most its element's, and wherever it is lower, the vacancy costs less by as much.", "Only the neutral defect was calculated, though in a crystal with a gap a charged one may cost less."], "caution": "The crystal's structure or ground state is in some doubt; see the notes after the results.", "structure": {"cell": {"a": 3.271, "c": 12.923}, "sites": [["Mo", "1a", 0, 0, 0], ["Mo", "1b", "1/3", "2/3", 0.4902], ["Se", "1a", 0, 0, 0.361], ["Se", "1a", 0, 0, 0.6193], ["Se", "1b", "1/3", "2/3", 0.8699], ["S", "1b", "1/3", "2/3", 0.117]], "relaxed_in": "r²SCAN+rVV10", "starting_structure": "a calculated one from the Open Quantum Materials Database"}, "values": {"formation_energy_with_its_atom_put_in_its_element_eV": 3.43, "the_same_with_no_atom_moved_eV": 3.55, "element_as": "orthorhombic S₈ (space group Fddd)", "change_of_net_moment_muB": 0.0}, "ground_state": {"method": "r²SCAN+rVV10", "program": "dft", "energy_above_hull_meV_per_atom": 7, "magnetic_order": "none"}, "notes_on_the_results": {"notes": ["Relaxing moves the nearest atoms: 3 Mo by 0.01 Å inwards on average.", "The crystal's gap in r²SCAN+rVV10 is 0.85 eV, and the vacancy leaves 4.0 empty states in it, about 0.6 eV above the valence band. Its filled levels lie in the valence band or near it, so any electrons that it frees lie that low, which doesn't rule out a deep donor.", "A learned potential (PET-OMat) gave DFT its first guess, and found no other low minimum by pushing the atoms around this vacancy.", "The remaining notes are on the crystal's structure and ground state.", "At its size, the gap in r²SCAN+rVV10 is typically 20 to 40% too narrow, by our tests, and can be under half the real one."]}, "run_times": {"this_property": ["The learned potential PET-OMat, relaxations of a supercell with a vacancy (71 atoms, 1 defect position): 37 s on 16 vCPUs (Intel Xeon).", "r²SCAN+rVV10 relaxation in a fixed cell, 2 runs (2×2×2 k-mesh): 33 s (72 atoms, 4 steps) and 43 s (71 atoms, 6 steps) on 16 vCPUs (AMD EPYC).", "r²SCAN+rVV10 single point, 4 runs (71 atoms): from 30 s (2×2×2 k-mesh) to 82 s (48 k-points) on 16 vCPUs (AMD EPYC), summing to 3.3 min.", "r²SCAN+rVV10 single point, 2 runs (6 atoms): 8 s (96 k-points) and 18 s (576 k-points) on 4 vCPUs (AMD EPYC).", "Together these used 85 vCPU-minutes.", "Its runs, timed or not, include those on the perfect crystal, but not any shared ones behind its element's energy."]}}